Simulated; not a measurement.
{"formula": "Sr3EuRhO6", "space_group": "R-3c", "property": "band gap and magnetic moments under pressure", "method": {"name": "r²SCAN, from cells of slightly less and more volume with the shape and atoms relaxed, at 0 K", "program": "dft", "known_error": "In our tests of r²SCAN on nine mostly stiff crystals without moments, the gap's dE/d ln V was on average 1.0 eV from the measured one and its dE/dP 7 meV per GPa, though a soft crystal's error per GPa can be many times that, and those tests say nothing of a magnet's slopes."}, "notes": ["The remaining notes are on the crystal's structure and ground state.", "r²SCAN puts Eu's filled 4f levels too high, which narrows the gap of a compound of divalent Eu or closes it, and its volume can be 5% too small. It also binds trivalent Eu too weakly, by about 0.6 eV for each Eu atom beyond its usual error, in our test against measurement.", "Beside the open 4f shell of trivalent Ce, Eu or Yb, the gap in r²SCAN usually opens at the 4f levels, and was 4 to 8 times too narrow in our tests on five oxides.", "r²SCAN can choose the wrong magnetic order, or give one to a crystal that really has none."], "caution": "Some of these results are doubtful; see the notes after them.", "values": {"gap_slope_with_pressure_meV_per_GPa": 7.9, "gap_slope_with_log_volume_eV": -0.9, "least_direct_gap_slope_with_log_volume_eV": -0.89, "log_moment_slope_with_log_volume": 0.07, "hydrostatic_bulk_modulus_GPa": 114}, "structure": {"cell": {"a": 9.801, "c": 11.447}, "sites": [["Sr", "18e", 0.3695, 0, 0.25], ["Eu", "6a", 0, 0, 0.25], ["Rh", "6b", 0, 0, 0], ["O", "36f", 0.0247, 0.1819, 0.392]], "relaxed_in": "r²SCAN", "starting_structure": "a calculated one from the Materials Project"}, "ground_state": {"method": "r²SCAN", "program": "dft", "energy_above_hull_meV_per_atom": 0, "band_gap_eV": 0.39, "magnetic_order": "antiferromagnetic"}, "notes_on_the_results": {"notes": ["With 1% less and more volume (steps of 0.01 in ln V), and the shape and atoms relaxed, in the same magnetic order, the pressure changes by +1.16 and −1.11 GPa, which is a bulk modulus of 114 GPa. Each 1% of volume changes a by 0.38% and c by 0.23%.", "The r²SCAN gap changes by +9 meV when squeezed and by −9 meV when stretched, so dE/d ln V is −0.90 eV and dE/dP is 7.9 meV per GPa.", "The least direct gap changes by +9 meV when squeezed and by −9 meV when stretched, so its dE/d ln V is −0.89 eV and its dE/dP is 7.9 meV per GPa.", "The integral of the spin density's size, which is 0.59 μB per atom, changes by −0.07% when squeezed and by +0.07% when stretched, so d ln m/d ln V is 0.07.", "A slope of under 1 eV in the volume is within the method's error, so even its sign is unsure.", "The remaining notes are on the crystal's structure and ground state.", "Its Eu has a moment of about 6 μB, which marks it as trivalent, or nearly so. The real trivalent ion has no moment in its ground state, since its orbital moment, which is left out here, cancels its spin. r²SCAN also puts its one empty majority-spin 4f level at or just above the Fermi level, which closes any real gap or makes it far too narrow."]}, "run_times": {"this_property": ["r²SCAN relaxation in a fixed cell, 5 runs (22 atoms, 128 k-points, spin-polarised): from 30 s (1 step) to 55 s (3 steps) on 16 vCPUs (AMD EPYC), summing to 3.5 min.", "r²SCAN single point with band energies, 3 runs (22 atoms, 128 k-points, bands at 25 k-points, spin-polarised): 28 to 32 s each on 16 vCPUs (AMD EPYC), summing to 90 s.", "Together these used 80 vCPU-minutes."]}}